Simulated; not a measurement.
{"formula": "MgPdPt2O6", "space_group": "Cmmm", "property": "point defect", "of": {"defect": "Pd on Pt's site"}, "method": {"name": "HSE06 supercell at one k-point, with the atoms held where r²SCAN left them after a search in PBEsol, and corrected for its size", "program": "VASP 6.6.1, with our DFT code for the band gap and the permittivities, and pydefect 0.10.1 for the correction"}, "notes": ["Charges from 0 to −4 were calculated, in a supercell of 80 atoms whose images lie 9.5 Å apart. There, at one mean-value k-point, away from Γ, VASP relaxed 15 defect structures with PBEsol, and then, with r²SCAN, the best at each charge that the defect held. A relaxation stops, often at its first step in the second functional, once it is predicted to gain under 4 meV more in the first or 8 meV in the second, and that gain is counted. One that runs out of steps may have up to 50 meV left. The size correction (after Kumagai and Oba) uses a static permittivity of 11.5 to 13.6 by axis.", "Each charge's spin was chosen at a k-point that splits degenerate levels, and in PBEsol unless another came close there, so a higher one may be the true one. Only the nearest neighbours are listed, so longer bonds may be left out."], "caution": "Some of these results are doubtful; see the notes after them.", "values": {"host_band_gap_eV": 2.17, "stable_charges": [0, -1], "further_charges_may_be_stable": true, "transition_levels": [{"charges": "0/-1", "above_valence_band_eV": 1.28, "below_conduction_band_eV": 0.89}]}, "structure": {"cell": {"a": 7.079, "b": 9.92, "c": 3.17}, "sites": [["Mg", "2a", 0, 0, 0], ["Pd", "2b", 0.5, 0, 0], ["Pt", "4f", 0.25, 0.25, 0.5], ["O", "4j", 0, 0.1482, 0.5], ["O", "8p", 0.2125, 0.3723, 0]], "relaxed_in": "r²SCAN", "starting_structure": "a calculated one from the Open Quantum Materials Database"}, "ground_state": {"method": "r²SCAN", "program": "our DFT code", "energy_above_hull_meV_per_atom": 0, "magnetic_order": "none"}, "notes_on_the_results": {"notes": ["VASP then ran HSE06 on three of the defect's structures and on the perfect cell, with the atoms held. Those are the states that were stable in r²SCAN or might become so, with any other spin that lay lowest in PBEsol but that neither of the two could hold, and the hybrid hasn't tested any other charge. The valence-band top is the perfect cell's highest level, moved by r²SCAN's step from its k-point to the true top, and the gap of 2.2 eV is HSE06's by our DFT code. These values leave out spin–orbit coupling, which hardly changes the ground state's gap.", "As the Fermi level rises through the gap, the defect's charge goes from 0 to −1. (0/−1) lies 1.28 eV above the valence-band top and 0.89 eV below the conduction-band bottom. No positive state was found to be stable in the gap.", "Counting from the valence-band top, the study from r²SCAN's energies, in the same gap, has (0/−1) at 1.48 eV.", "At a charge of −1, with one unpaired electron and 59% of the atoms' spin on one Pd, it has 6 O at 2.03 to 2.09 Å, where Pt had 6 O at 2.02 Å. At a charge of 0, it has 6 O at 2.01 to 2.04 Å, where Pt had 6 O at 2.02 Å.", "Where Pd has a partly filled d or f shell, its levels are less sure, since its structures and spins come from semilocal functionals, and a hybrid too can misplace such a shell. No run was made at a positive charge, since the search stops where PBEsol shows no level of the defect's own for more holes, so such a state isn't ruled out.", "The remaining notes are on the crystal's structure and ground state.", "In our tests on compounds of Rh, Ir, Pd, Pt or Au with oxygen or a halogen, so narrow a gap in r²SCAN was typically 45 to 65% narrower than HSE06's, which may itself be too wide."], "on_the_method": {"known_error": "This sort of defect wasn't checked systematically, but donors' levels deeper than 0.1 eV were 0.3 eV from measured ones on average, and anion vacancies' 0.5 eV."}}, "run_times": {"this_property": ["Our DFT code, r²SCAN single point (10 atoms, 105 k-points): 7 s on 4 vCPUs (AMD EPYC).", "Our DFT code, HSE06 single point with band energies (10 atoms, 150 k-points, bands at 5 k-points): 94 s on 16 vCPUs (AMD EPYC).", "Our DFT code, r²SCAN single point with band energies (10 atoms, 150 k-points, bands at 4 k-points): 8 s on 4 vCPUs (AMD EPYC).", "Our DFT code, r²SCAN DFPT Γ-point phonons, permittivity and Born charges with their ground state (10 atoms, 240 k-points, further k-points of its own for the field's response): 43 s on 16 vCPUs (AMD EPYC).", "pydefect, finite-size charge corrections, 17 runs: 2 to 4 s each on 4 vCPUs, summing to 39 s.", "Its runs, timed or not, include those on the perfect crystal, and the semilocal search for the defect's structures."]}}